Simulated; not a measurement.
{"formula": "TiRuIrAl", "space_group": "F-43m", "property": "elastic stiffness", "method": {"name": "r²SCAN, from the stresses under strains of about 1% with the atoms relaxed, at 0 K", "program": "dft", "known_error": "In our tests of r²SCAN on semiconductors and insulators without moments, the bulk modulus was typically 6% from the measured one (167 crystals), and the shear modulus 4%, mostly too high (57)."}, "notes": ["The constants are the independent ones, in Voigt's notation.", "The first three moduli are a polycrystal's, as Hill's means of Reuss's and Voigt's bounds, and they give the sound speeds and the Debye temperature. The hydrostatic bulk modulus is a single crystal's, in the limit of zero pressure. The minimum conductivity is Cahill's estimate of what vibrations alone would carry in the same solid fully disordered, at high temperature, and isn't the crystal's.", "An elastically stable crystal can still have unstable vibrations.", "The values leave out spin–orbit coupling.", "The remaining notes are on the crystal's structure and ground state.", "In an intermetallic compound, boride, carbide or silicide of a transition metal, the gap in r²SCAN can be too wide as well as too narrow."], "structure": {"cell": {"a": 6.061}, "sites": [["Ti", "4a", 0, 0, 0], ["Ru", "4c", 0.25, 0.25, 0.25], ["Ir", "4d", 0.75, 0.75, 0.75], ["Al", "4b", 0.5, 0.5, 0.5]], "relaxed_in": "r²SCAN", "starting_structure": "a calculated one from the Open Quantum Materials Database"}, "values": {"bulk_modulus_GPa": 246, "shear_modulus_GPa": 149, "young_modulus_GPa": 372, "poisson_ratio": 0.25, "elastically_stable": true, "elastic_constants_GPa": {"C11": 453, "C12": 142, "C44": 145}, "density_g_per_cm3": 11.0, "hydrostatic_bulk_modulus_GPa": 246, "bulk_modulus_bounds_GPa": [246, 246], "shear_modulus_bounds_GPa": [149, 149], "universal_anisotropy_index": 0.01, "bulk_over_shear_modulus": 1.65, "young_moduli_along_x_y_z_GPa": [385, 385, 385], "linear_compressibilities_along_x_y_z_per_TPa": [1.36, 1.36, 1.36], "longitudinal_sound_speed_km_per_s": 6.36, "transverse_sound_speed_km_per_s": 3.68, "mean_sound_speed_km_per_s": 4.09, "debye_temperature_K": 506, "minimum_lattice_thermal_conductivity_W_per_m_K": 1.3}, "ground_state": {"method": "r²SCAN", "program": "dft", "energy_above_hull_meV_per_atom": 0, "magnetic_order": "none"}, "run_times": {"this_property": ["r²SCAN relaxation in a fixed cell for the elastic constants, 2 runs (4 atoms, 17×17×17 k-mesh): 53 s (4 steps) and 66 s (5 steps) on 16 vCPUs (AMD EPYC)."]}}